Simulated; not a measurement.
{"title": "On β-ZrF₄(100) with one added ZrF₄ unit, one Zr atom takes 3 NH₂ in exchange for the surface's halide", "sort": "ligand exchange", "process": "A model of a step in thermal atomic layer etching. Materials and reagents are varied systematically, so this pair needn't be a known or workable etch.", "surface": "β-ZrF₄(100) with one added ZrF₄ unit. The reacting atom is the added Zr. As prepared it has 6 F as neighbours, of which 2 F are terminal. But the starting surface here is a rebuilt form that a search found, 0.06 eV below the prepared one in r²SCAN+rVV10, in which the Zr atom has 6 F as neighbours.", "notation": "Each energy is that of its equation's right side less the left, so it's negative where energy is released. What isn't in square brackets is a gas.", "series": [{"series": "On fluorides and fluorinated surfaces, a metal atom takes 3 NH₂ in exchange for the surface's halide", "what_changes": "the surface", "here": "β-ZrF₄(100) with one added ZrF₄ unit"}, {"series": "On β-ZrF₄(100) with one added ZrF₄ unit, one Zr atom takes 3 of an anionic ligand in exchange for the surface's halide", "what_changes": "the ligand", "here": "NH₂"}, {"series": "On β-ZrF₄(100) with one added ZrF₄ unit, one Zr atom takes one NH₂ after another", "what_changes": "their number", "here": 3}], "method": {"slab": "The slab was cut from the crystal, at r²SCAN+rVV10's lattice, as a stoichiometric and nonpolar one whose ending the learned potential PET-MAD chose. Both its sides were relaxed in r²SCAN+rVV10 before its lowest atoms were held. One formula unit was then put on top, in the lowest place that the potential found, as a model of a rough surface. A search with that potential then led to a lower form of its top, which DFT confirmed and relaxed. For this record DFT relaxed all but the 54 held atoms of the slab's 165 (Zr₃₃F₁₃₂), in a periodic cell of 12.59 by 12.59 Å at 75° (1.54 nm²) that is 35 Å high.", "dft": "Plane-wave PAW DFT in our DFT code, with a cutoff of 570 eV (around which the plane waves fade out), the Γ point alone, Gaussian smearing of 0.02 eV and a dipole correction. Each gas is one molecule in a box, at the same cutoff. Structures were converged on r²SCAN+rVV10's own forces, to 0.03 eV/Å unless a doubt says otherwise, by our optimiser, in which a learned potential only chooses the next point. Each energy is then a single point with a search for lower electronic states, magnetic ones included. The values in HSE06-D3(BJ), rev-vdW-DF2, RPBE and ωB97M-V are such single points on r²SCAN+rVV10's structures, and not those methods' own minima or saddles. RPBE has no dispersion term, so can put a state that dispersion binds, as it does a large adsorbed molecule, far too high. The values on a finer k-mesh are single points on the same structures.", "search": "Each changed surface was searched with the potential PET-MAD-S 1.6, learned from r²SCAN without spin, with D3(BJ) added, in 432 to 480 relaxations from random starts, short hot dynamics, ligands placed anew and hops of anions. Only forms in which every ligand is whole and bonded to the reacting atom, and no other metal atom has moved by over 1.6 Å, were counted. Those counts include a deeper search, from new starts and with more moves of anions, for the surface with 2 NH₂ on its Zr atom and 2 F fewer, the surface with 3 NH₂ on its Zr atom and 3 F fewer and the surface without its Zr atom and 4 F. The vacancy was also searched without the limit on moves, which gained 0.1 eV at most. More starts were then made from these states' forms and their relatives' (with other ligands, or more or fewer, on this slab or a like one), and most were first relaxed and ranked with a second learned potential. Such a start led DFT to the given form of [the starting surface], [the surface with 2 NH₂ on its Zr atom and 2 F fewer] and [the surface with 3 NH₂ on its Zr atom and 3 F fewer]. This record's counts and times leave out that ranking, and the starts that weren't kept. Molecules' shapes and spins were searched with the learned potential OrbMol-v2. DFT relaxed the lowest one or few of each, and its own lowest is given. A lower form may exist.", "crystal": "The bulk crystal is ZrF₄ in the space group C2/c, relaxed in r²SCAN+rVV10, with a 3×3×4 mesh of k-points."}, "known_errors": ["This sort missed our check against the temperatures at which chlorosilanes and TiCl₄ begin to etch fluoride powders, which tests only an order. Over 17 cases, the energy of an atom's whole removal from one flat face in r²SCAN+rVV10 put 28 of 38 like pairs (74%) in the measured order, where the mark was 75% and chance gives 50%. Those cases rest on seven slabs, and no other ligand or sort of surface was tested.", "A search with twice the effort and another seed led DFT to a form of one of the changed surfaces over 0.1 eV lower in 11 of 46 repeated cases (by up to 1.33 eV). Those repeats were made without any deeper search. On halides, slabs with 1.5 to 2.1 times the atoms changed 12 cases' energies by 0.076 eV on average (2.1% of their mean size), and by at most 0.22. VASP, on the same structures and where it found the same total moments, changed 26 cases' energies by 0.035 eV on average (1.3% of their mean size), and by at most 0.18. A finer k-mesh changed 24 cases' energies by 0.007 eV on average (0.2% of their mean size), and by at most 0.08.", "With two or more ligands on the atom, one search alone can miss a far lower form. ", "Molecules and crystals passed our check of the changes between like cases, against measured or tabulated enthalpies, which include the vibrations that these energies lack. r²SCAN+rVV10's mean errors, with their shares of the enthalpies' mean size, were 0.17 eV (5%) for 19 sublimations of halides, 0.10 eV (9%) for 13 gaseous dimers and adducts, 0.31 eV (33%) for 9 gas reactions that each exchange two to four F for Cl (half of it from InF₃ alone) and 0.33 eV (35%) for 4 reactions that form gaseous acetylacetonates. In the first two groups its values mostly lie above the enthalpies. On r²SCAN+rVV10's structures the four shares were 4, 8, 50 and 52% in HSE06-D3(BJ); 11, 10, 39 and 46% in rev-vdW-DF2; 43, 42, 41 and 53% in RPBE; 4, 5, 35 and 24% in ωB97M-V.", "Energies are electronic ones, extrapolated to no smearing, with no zero-point, thermal or entropy terms and no spin–orbit coupling. They hold for this slab and coverage, and the slab's size wasn't varied for this case.", "These are differences between minima. No barrier was calculated, nor any decomposition of the ligands, and each gas is the one written molecule, though some would condense or form larger ones."], "values": [{"quantity": "energy to take up the last ligand from its acid", "definition": "[the surface with 2 NH₂ on its Zr atom and 2 F fewer] + NH₃ → [the surface with 3 NH₂ on its Zr atom and 3 F fewer] + HF", "eV": {"r²SCAN+rVV10": 0.87, "HSE06-D3(BJ)": 0.86, "rev-vdW-DF2": 0.85, "RPBE": 1.51, "ωB97M-V": 0.85, "r²SCAN+rVV10 on a finer k-mesh": 0.86}, "agreement": "The 4 methods with dispersion agree on the sign, and span 0.02 eV, or 2% of r²SCAN+rVV10's value. RPBE, without dispersion, has the same sign as r²SCAN+rVV10."}, {"quantity": "energy for the atom to leave with its ligands", "definition": "[the surface with 3 NH₂ on its Zr atom and 3 F fewer] → [the surface without its Zr atom and 4 F] + ZrF(NH₂)₃", "eV": {"r²SCAN+rVV10": 3.59, "HSE06-D3(BJ)": 3.22, "rev-vdW-DF2": 2.87, "RPBE": 0.54, "ωB97M-V": 3.57, "r²SCAN+rVV10 on a finer k-mesh": 3.59}, "agreement": "The 4 methods with dispersion agree on the sign, and span 0.72 eV, or 20% of r²SCAN+rVV10's value. RPBE, without dispersion, has the same sign as r²SCAN+rVV10."}, {"quantity": "energy for the atom to leave as its plain halide", "definition": "[the starting surface] → [the surface without its Zr atom and 4 F] + ZrF₄", "eV": {"r²SCAN+rVV10": 2.1, "HSE06-D3(BJ)": 1.54, "rev-vdW-DF2": 1.21, "RPBE": -0.87, "ωB97M-V": 2.12, "r²SCAN+rVV10 on a finer k-mesh": 2.1}, "agreement": "The 4 methods with dispersion agree on the sign, and span 0.91 eV, or 43% of r²SCAN+rVV10's value. RPBE, without dispersion, has the opposite sign to r²SCAN+rVV10."}, {"quantity": "energy of the whole removal from this site", "definition": "[the starting surface] + 3 NH₃ → [the surface without its Zr atom and 4 F] + ZrF(NH₂)₃ + 3 HF", "eV": {"r²SCAN+rVV10": 5.98, "HSE06-D3(BJ)": 5.17, "rev-vdW-DF2": 4.96, "RPBE": 2.99, "ωB97M-V": 5.86, "r²SCAN+rVV10 on a finer k-mesh": 5.97}, "agreement": "The 4 methods with dispersion agree on the sign, and span 1.02 eV, or 17% of r²SCAN+rVV10's value. RPBE, without dispersion, has the same sign as r²SCAN+rVV10."}, {"quantity": "energy of the whole removal from the bulk crystal", "definition": "[one Zr atom's share of the bulk crystal] + 3 NH₃ → ZrF(NH₂)₃ + 3 HF", "eV": {"r²SCAN+rVV10": 6.47, "HSE06-D3(BJ)": 5.92, "rev-vdW-DF2": 5.64, "RPBE": 4.24, "ωB97M-V": 6.37}, "agreement": "The 4 methods with dispersion agree on the sign, and span 0.83 eV, or 13% of r²SCAN+rVV10's value. RPBE, without dispersion, has the same sign as r²SCAN+rVV10."}], "notes": ["HSE06-D3(BJ), rev-vdW-DF2 and above all RPBE put the prepared surface below the rebuilt one, which shifts their values wherever only one side is rebuilt.", "In the search for the surface with 2 NH₂ on its Zr atom and 2 F fewer, the learned potential met a form 1.26 eV below the given one, in which a ligand broke up or bonded to another atom than a metal's, and which DFT didn't calculate. That form was passed over, so the state may be metastable.", "In the search for the surface with 3 NH₂ on its Zr atom and 3 F fewer, the learned potential met a form 1.22 eV below the given one, in which a ligand broke up or bonded to another atom than a metal's, and which DFT didn't calculate. That form was passed over, so the state may be metastable.", "With 3 NH₂, the Zr atom has moved 2.9 Å from its place in the rebuilt surface."], "states": {"about": "All of these are r²SCAN+rVV10's, unless a key names another method. An atom's number is its place in the cell, and a bonded neighbour is any atom within about 1.3 times the sum of the covalent radii. A slab's gap and edges are those of the whole thin slab at its k-points, surface states and underside included, so they aren't the material's own. Where a molecule has no bound empty level, its LUMO is a state of its box. The dipole is the whole cell's, and is positive where its positive end is on top. Numbers differ from state to state. Positions are those of the reacting atom, its ligands and their bonded neighbours, or of the atoms around a vacancy, with the vacuum along +z.", "each": [{"state": "the starting surface", "formula": "Zr₃₃F₁₃₂", "other_starts_relaxed_by_dft_lie_higher_by_eV": [0.06], "bonded_neighbours_Å": {"Zr161": "F164 1.88, F146 2.00, F165 2.04, F162 2.07, F141 2.07, F163 2.08"}, "bonds_that_tie_it_to_the_surface_Å": {"Zr161": [2.0, 2.04, 2.07, 2.07, 2.08]}, "bader_charges_e": {"Zr161": 2.88}, "gap_eV": {"r²SCAN+rVV10": 5.35, "HSE06-D3(BJ)": 6.89}, "band_edges_from_the_vacuum_eV": {"r²SCAN+rVV10": {"highest_filled": -10.2, "lowest_empty": -4.84}, "HSE06-D3(BJ)": {"highest_filled": -11.37, "lowest_empty": -4.48}}, "dipole_e_Å": 0.36, "positions_Å": "F141 9.02 8.54 17.37; F146 10.94 7.50 18.76; Zr161 9.47 8.69 19.39; F162 7.69 9.72 19.18; F163 10.50 10.39 18.79; F164 9.75 8.88 21.24; F165 8.31 7.00 19.41"}, {"state": "the surface with 2 NH₂ on its Zr atom and 2 F fewer", "formula": "Zr₃₃N₂H₄F₁₃₀", "other_starts_relaxed_by_dft_lie_higher_by_eV": [0.06, 0.06, 0.17, 0.32], "bonded_neighbours_Å": {"Zr161": "F163 1.89, F162 1.90, F146 2.09, F141 2.16, N167 2.27, N164 2.37"}, "bonds_that_tie_it_to_the_surface_Å": {"Zr161": [2.09, 2.16]}, "ligands'_bonds_to_metal_atoms_Å": ["NH₂: N164–Zr23 2.20, N164–Zr161 2.37", "NH₂: N167–Zr30 2.27, N167–Zr161 2.27"], "rise_from_its_starting_place_Å": 0.43, "bader_charges_e": {"Zr161": 2.77, "N164": -1.34, "N167": -1.33, "sum over the ligands": -1.1}, "gap_eV": {"r²SCAN+rVV10": 4.12, "HSE06-D3(BJ)": 5.28}, "dipole_e_Å": 0.38}, {"state": "the surface with 3 NH₂ on its Zr atom and 3 F fewer", "formula": "Zr₃₃N₃H₆F₁₂₉", "other_starts_relaxed_by_dft_lie_higher_by_eV": [0.08, 0.36, 0.43, 0.43], "bonded_neighbours_Å": {"Zr159": "F161 1.89, F160 2.19, F126 2.24, F143 2.31, N166 2.22, N163 2.22, N169 2.24"}, "bonds_that_tie_it_to_the_surface_Å": {"Zr159": [2.19, 2.24, 2.31]}, "ligands'_bonds_to_metal_atoms_Å": ["NH₂: N163–Zr23 2.31, N163–Zr159 2.22", "NH₂: N166–Zr26 2.29, N166–Zr159 2.22", "NH₂: N169–Zr26 2.24, N169–Zr159 2.24"], "rise_from_its_starting_place_Å": 0.14, "bader_charges_e": {"Zr159": 2.66, "N163": -1.29, "N166": -1.3, "N169": -1.34, "sum over the ligands": -1.51}, "gap_eV": {"r²SCAN+rVV10": 3.69, "HSE06-D3(BJ)": 4.84}, "band_edges_from_the_vacuum_eV": {"r²SCAN+rVV10": {"highest_filled": -8.24, "lowest_empty": -4.54}, "HSE06-D3(BJ)": {"highest_filled": -9.01, "lowest_empty": -4.17}}, "dipole_e_Å": 0.64, "positions_Å": "Zr23 11.16 11.29 17.04; Zr26 12.48 7.16 17.14; F126 12.29 9.50 17.29; F143 14.26 10.65 19.19; Zr159 12.28 9.51 19.52; F160 12.01 11.60 18.93; F161 12.27 9.52 21.41; N163 10.27 10.02 18.75; H164 9.60 9.30 18.50; H165 9.77 10.66 19.36; N166 13.76 8.00 18.84; H167 13.92 7.25 19.51; H168 14.69 8.33 18.60; N169 11.38 7.51 19.05; H170 10.36 7.39 19.01; H171 11.71 6.79 19.70"}, {"state": "NH₃", "formula": "NH₃", "bonded_neighbours_Å": {"H1": "N2 1.01"}, "bader_charges_e": {"H1": 0.35, "N2": -1.05}}, {"state": "HF", "formula": "HF", "bonded_neighbours_Å": {"H1": "F2 0.92"}, "bader_charges_e": {"H1": 0.72, "F2": -0.72}}, {"state": "the surface without its Zr atom and 4 F", "formula": "Zr₃₂F₁₂₈", "other_starts_relaxed_by_dft_lie_higher_by_eV": [0.28], "bonded_neighbours_Å": {"F141": "Zr21 1.88", "F160": "Zr23 1.87", "Zr21": "F141 1.88, F142 1.91, F114 2.12, F111 2.14, F127 2.17, F110 2.21, F128 2.25", "Zr30": "F147 1.87, F128 2.02, F117 2.04, F134 2.04, F139 2.05, F109 2.12", "Zr26": "F148 1.87, F118 2.07, F122 2.08, F120 2.08, F125 2.10, F126 2.15, F121 2.20", "Zr22": "8 F at 2.07 to 2.14"}, "gap_eV": {"r²SCAN+rVV10": 5.56, "HSE06-D3(BJ)": 7.06}, "dipole_e_Å": 0.02, "positions_Å": "Zr21 5.99 9.62 17.95; Zr22 8.85 8.41 15.14; Zr26 12.36 7.21 17.04; Zr30 7.30 5.73 17.91; F141 6.92 10.15 19.50; F160 11.33 11.30 18.92"}, {"state": "ZrF(NH₂)₃", "formula": "ZrN₃H₆F", "bonded_neighbours_Å": {"Zr1": "F2 1.93, N9 2.04, N3 2.04, N6 2.04"}, "bader_charges_e": {"Zr1": 2.53, "F2": -0.73, "N3": -1.34, "N6": -1.34, "N9": -1.34}, "homo_lumo_gap_eV": {"r²SCAN+rVV10": 5.19, "HSE06-D3(BJ)": 5.94}, "positions_Å": "Zr1 9.08 7.82 8.65; F2 10.53 6.59 8.31; N3 7.38 6.84 9.22; H4 7.35 6.05 9.84; H5 6.45 6.99 8.85; N6 9.55 9.14 10.15; H7 8.97 9.37 10.95; H8 10.45 9.58 10.27; N9 8.62 8.93 7.00; H10 8.59 8.57 6.05; H11 8.50 9.93 6.96"}, {"state": "ZrF₄", "formula": "ZrF₄", "bonded_neighbours_Å": {"Zr1": "F5 1.90, F3 1.90, F2 1.90, F4 1.90"}, "bader_charges_e": {"Zr1": 2.75, "F5": -0.69}}]}, "run_times": ["r²SCAN+rVV10 relaxation in our DFT code, with the learned potential PET-MAD choosing the steps, 16 runs (160 to 171 atoms): 61 to 622 s each on 16 vCPUs (AMD EPYC, AMD EPYC 9755, Intel Xeon).", "r²SCAN+rVV10 single point in our DFT code, with a search for lower electronic states, 21 runs (160 to 171 atoms): 142 to 1,339 s each on 16 vCPUs (AMD EPYC, AMD EPYC 9755, Intel Xeon, Intel Xeon 6975P-C, Intel Xeon Platinum 8259CL, Intel Xeon Platinum 8488C).", "search for low forms with the learned potential PET-MAD and D3(BJ), 9 runs (160 to 171 atoms): 2,323 to 4,687 s each on 16 vCPUs (AMD EPYC, Intel Xeon).", "search for low forms with the learned potential PET-MAD and D3(BJ) (165 atoms): 3,458 s on 32 vCPUs (AMD EPYC).", "rev-vdW-DF2 single point in our DFT code, with a search for lower electronic states, 5 runs (160 to 171 atoms): 96 to 273 s each on 16 vCPUs (AMD EPYC, AMD EPYC 9755).", "RPBE single point in our DFT code, with a search for lower electronic states, 5 runs (160 to 171 atoms): 77 to 185 s each on 16 vCPUs (AMD EPYC, AMD EPYC 9755).", "HSE06-D3(BJ) single point in our DFT code, with a search for lower electronic states, 3 runs (165 to 171 atoms): 23 to 27 s each on one H100.", "ωB97M-V single point in our DFT code, with a search for lower electronic states, 3 runs (165 to 171 atoms): 79 to 80 s each on one H100.", "search for a molecule's low forms with the learned potential OrbMol-v2, 4 runs (2 to 11 atoms): 13 to 27 s each on 8 vCPUs (AMD EPYC, Intel Xeon).", "r²SCAN+rVV10 relaxation of a molecule in our DFT code, with the learned potential OrbMol-v2 choosing the steps, 4 runs (2 to 11 atoms): 12 to 50 s each on 16 vCPUs (AMD EPYC, Intel Xeon).", "r²SCAN+rVV10 single point of a molecule in our DFT code, with a search for lower electronic states, 8 runs (2 to 11 atoms): 27 to 152 s each on 8 vCPUs (AMD EPYC, Intel Xeon).", "rev-vdW-DF2 single point of a molecule in our DFT code, with a search for lower electronic states, 4 runs (2 to 11 atoms): 18 to 87 s each on 8 vCPUs (AMD EPYC, Intel Xeon).", "RPBE single point of a molecule in our DFT code, with a search for lower electronic states, 4 runs (2 to 11 atoms): 9 to 54 s each on 8 vCPUs (AMD EPYC, Intel Xeon).", "HSE06-D3(BJ) single point of a molecule in our DFT code, with a search for lower electronic states, 2 runs (2 to 4 atoms): 19 to 54 s each on 8 vCPUs (AMD EPYC, Intel Xeon).", "ωB97M-V single point of a molecule in our DFT code, with a search for lower electronic states, 2 runs (2 to 4 atoms): 66 to 191 s each on 8 vCPUs (AMD EPYC, Intel Xeon).", "HSE06-D3(BJ) single point in our DFT code, with a search for lower electronic states, 2 runs (160 atoms): 21 to 22 s each on one H200.", "ωB97M-V single point in our DFT code, with a search for lower electronic states, 2 runs (160 atoms): 59 to 61 s each on one H200.", "HSE06-D3(BJ) single point of a molecule in our DFT code, with a search for lower electronic states (11 atoms): 76 s on 16 vCPUs (Intel Xeon).", "ωB97M-V single point of a molecule in our DFT code, with a search for lower electronic states (11 atoms): 102 s on 16 vCPUs (AMD EPYC).", "HSE06-D3(BJ) single point of a molecule in our DFT code, with a search for lower electronic states (5 atoms): 12 s on one H200.", "ωB97M-V single point of a molecule in our DFT code, with a search for lower electronic states (5 atoms): 14 s on one H200.", "r²SCAN+rVV10 single point of the bulk crystal in our DFT code, with a search for lower electronic states (30 atoms): 18 s on 16 vCPUs (AMD EPYC).", "rev-vdW-DF2 single point of the bulk crystal in our DFT code, with a search for lower electronic states (30 atoms): 11 s on 16 vCPUs (AMD EPYC).", "RPBE single point of the bulk crystal in our DFT code, with a search for lower electronic states (30 atoms): 10 s on 16 vCPUs (AMD EPYC).", "HSE06-D3(BJ) single point of the bulk crystal in our DFT code, with a search for lower electronic states (30 atoms): 23 s on one H200.", "ωB97M-V single point of the bulk crystal in our DFT code, with a search for lower electronic states (30 atoms): 36 s on one H200."]}